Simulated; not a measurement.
{"formula": "MgP2O6", "space_group": "C2/c", "property": "point defect", "of": {"defect": "Sc on Mg's site", "site": ["Mg", "4e", 0, 0.5526, 0.25]}, "method": {"name": "r²SCAN supercell at one k-point, searched from several starting structures in PBEsol, corrected for its size, and set against HSE06's band edges", "program": "VASP 6.6.1, with our DFT code for the band edges and the permittivity, and pydefect 0.10.1 for the correction", "known_error": "Twenty donors' levels were 0.15 eV from measured ones on average, but the seven deeper than 0.1 eV were 0.4 off and the worst 1.4; formation energies were 0.5 eV off for Schottky and Frenkel pairs, nearly all in halides, and a like calculation of neutral oxygen vacancies was 0.8 eV off."}, "notes": ["Only the nearest neighbours are listed, so longer bonds may be left out.", "The remaining notes are on the crystal's structure and ground state.", "The gap in r²SCAN is typically 20 to 30% too narrow, by our tests."], "caution": "Some of these results are doubtful; see the notes after them.", "structure": {"cell": {"a": 11.749, "b": 8.261, "c": 9.982, "beta": 119.04}, "sites": [["Mg", "4c", 0.25, 0.25, 0], ["Mg", "4e", 0, 0.5526, 0.25], ["P", "8f", 0.0088, 0.2383, 0.4768], ["P", "8f", 0.1972, 0.0096, 0.6967], ["O", "8f", 0.0289, 0.3809, 0.4033], ["O", "8f", 0.0493, 0.2588, 0.9185], ["O", "8f", 0.0759, 0.1072, 0.1517], ["O", "8f", 0.1444, 0.146, 0.5665], ["O", "8f", 0.2016, 0.4191, 0.8246], ["O", "8f", 0.2333, 0.0795, 0.8474]], "relaxed_in": "r²SCAN", "starting_structure": "a calculated one from the Materials Project"}, "values": {"stable_charges": null, "transition_levels": null, "formation_energy_with_fermi_level_at_valence_band_top_eV": null, "formation_energy_with_fermi_level_in_mid_gap_eV": null}, "ground_state": {"method": "r²SCAN", "program": "our DFT code", "energy_above_hull_meV_per_atom": 0, "magnetic_order": "none"}, "notes_on_the_results": {"notes": ["Charges from +1 to −3 were calculated, in a supercell of 108 atoms whose images lie 10.0 Å apart. There, at one mean-value k-point, away from Γ, VASP relaxed 20 defect structures with PBEsol, and then, with r²SCAN, the best at each charge that the defect held. A relaxation stops, often at its first step in the second functional, once it is predicted to gain under 4 meV more in the first or 8 meV in the second, and that gain is counted. One that runs out of steps may have up to 50 meV left. The size correction (after Kumagai and Oba) uses a static permittivity of 4.6 to 6.0 by axis. Of two sites it is on the one that is lowest at a charge of +1, by 0.25 eV in PBEsol. Its other charges were started only there, and on another site its levels may differ.", "The band edges are HSE06's, by our DFT code, 7.7 eV apart. Aligned by the mean electrostatic potential, HSE06's valence-band top lies 0.87 eV below r²SCAN's, and its conduction-band bottom 0.35 eV above r²SCAN's, whose gap is 6.52 eV with the supercell's settings. Unless it is said below, a deep level stays put while those edges move, so its depth changes by that edge's shift.", "The defect's levels aren't settled, since at a charge of 0 a run didn't finish or didn't settle.", "The study goes on without counting those runs of the defect, so none of the numbers below is settled. As the Fermi level rises through the gap, the defect's charge goes from +1 to −1, then −3. (+1/−1) lies 5.65 eV above the valence-band top and 2.09 eV below the conduction-band bottom. It takes more than one electron at once (negative U), and there the charge 0 lies 0.78 eV higher. (−1/−3) lies 6.55 eV above the valence-band top and 1.19 eV below the conduction-band bottom. It takes more than one electron at once (negative U), and there the charge −2 lies 0.98 eV higher. A missing state could only deepen the donor level.", "At a charge of +1, it has 6 O at 2.01 to 2.17 Å, where Mg had 6 O at 1.99 to 2.16 Å. At a charge of −1, it has 6 O at 2.08 to 2.20 Å and 1 P at 2.51 Å, where Mg had 6 O at 1.99 to 2.16 Å, and one P atom has moved 0.9 Å towards the defect's site. At a charge of −3, it has 6 O at 2.10 to 2.34 Å and 2 P at 2.50 to 2.56 Å, where Mg had 6 O at 1.99 to 2.16 Å, and lies 0.3 Å off the site, and 2 P atoms have moved 0.9 Å off their sites.", "Formation energy, not settled: 0.55 eV with the Fermi level in mid-gap (−3.32 eV at the valence-band top and −2.15 eV at the conduction-band bottom), under the conditions of growth that favour the defect most, with chemical potentials, counted from the elements at 0 K, of −6.24 eV for Sc and −4.21 eV for Mg, in equilibrium with elemental P, solid ScPO₄ from the Materials Project and solid ScP₃O₉ from the Materials Project. Where the energy is below zero, the defect would form until it had moved the Fermi level.", "At a charge of 0 at least one starting structure didn't settle, or rearranged the whole cell, and is left out. Where Sc has a partly filled d or f shell, its levels are less sure, since r²SCAN misplaces such a shell.", "Another form of this crystal is 2 meV per atom lower, so this one may be unstable to a distortion that this supercell can't hold."]}, "run_times": {"this_property": ["Our DFT code, r²SCAN single point (36 atoms, 30 k-points): 37 s on 4 vCPUs (AMD EPYC).", "Our DFT code, HSE06 single point with band energies (36 atoms, 16 k-points, bands at 1 k-point): 1.8 min on 16 vCPUs (AMD EPYC).", "Our DFT code, r²SCAN single point with band energies (36 atoms, 48 k-points, bands at 4 k-points): 10 s on 16 vCPUs (AMD EPYC).", "Our DFT code, r²SCAN DFPT Γ-point phonons, permittivity and Born charges with their ground state (36 atoms, 30 k-points, further k-points of its own for the field's response): 94 s on 16 vCPUs (AMD EPYC).", "pydefect, finite-size charge corrections, 22 runs: 2 to 3 s each on 4 vCPUs (AMD EPYC), summing to 59 s.", "Its runs, timed or not, include those on the perfect crystal, and any on an element, but not those behind its hull of competing phases."]}}